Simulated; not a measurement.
{"formula": "La2Mg3Ni2Zn", "space_group": "Cm", "property": "relaxed structure and formation energy", "method": {"name": "r²SCAN", "program": "dft", "known_error": "On alloys and other crystals with few anions or none in our tests, it missed measured formation enthalpies by 0.05 eV per atom and volumes by 1.5% on average. Its competing phases and elements may have used one too. Put on one zero, their energies agreed within 0.13 meV per atom in nine of ten, but about one magnetic run in fifty ended in another state."}, "notes": ["A learned potential took the relaxation's first steps, and DFT finished it. No distortion of lower symmetry was looked for, except any that an order of spins or orbitals brings, so the crystal may be unstable against one.", "The hull is built from a list of measured and predicted phases of these elements, in the same method. Most of those were relaxed by a learned potential and then loosely by DFT, which in a few left the potential's cell as it was.", "In our tests the cohesive energies of 22 transition metals missed by 0.4 eV per atom on average, and a compound carries its elements' errors in proportion.", "The states at the Fermi level are averaged over about 0.1 eV.", "A label such as La1 counts that element's sites, in the structure's order.", "Our list of phases has no other structure of this formula, so none was compared."], "values": {"formation_energy_eV_per_atom": -0.251, "energy_above_hull_meV_per_atom": 6, "cohesive_energy_eV_per_atom": 3.22, "band_gap_eV": 0.0, "states_at_fermi_level_per_eV_per_atom": 0.56, "unenhanced_sommerfeld_coefficient_mJ_per_K2_per_mol_of_atoms": 1.32, "density_g_per_cm3": 5.23, "volume_Å3_per_atom": 21.17, "magnetic_order": "none", "dimensions_of_bonding": 3, "is_polar": true, "nearest_neighbours_Å": {"La–Ni": 2.64, "Mg–Ni": 2.65, "Ni–Zn": 2.65}, "neighbours": {"La1": "3 Ni (1 at 2.64 and 2 at 3.16 Å), 3 Zn (1 at 3.22 and 2 at 3.33 Å), 7 Mg (3 at 3.33, 2 at 3.39 and 2 at 3.46 Å) and 1 La at 3.98 Å", "La2": "3 Ni (1 at 2.76 and 2 at 3.07 Å), 8 Mg at 3.18 to 3.47 Å, 2 Zn at 3.34 Å and 1 La at 3.98 Å", "Mg1": "3 Ni (1 at 2.65 and 2 at 2.67 Å), 3 Zn (2 at 2.89 and 1 at 3.32 Å), 5 La (1 at 3.18, 2 at 3.33 and 2 at 3.40 Å) and 1 Mg at 3.18 Å", "Mg2": "3 Ni (2 at 2.76 and 1 at 2.82 Å), 4 Mg (2 at 2.96, 1 at 3.18 and 1 at 3.25 Å) and 5 La (1 at 3.31, 2 at 3.43 and 2 at 3.46 Å)", "Mg3": "3 Ni (2 at 2.72 and 1 at 2.82 Å), 3 Mg (2 at 2.96 and 1 at 3.25 Å), 1 Zn at 3.10 Å and 5 La (1 at 3.33, 2 at 3.39 and 2 at 3.47 Å)", "Ni1": "3 La (1 at 2.64 and 2 at 3.16 Å), 2 Zn at 2.65 Å and 4 Mg (1 at 2.65, 2 at 2.72 and 1 at 2.82 Å)", "Ni2": "1 Zn at 2.66 Å, 5 Mg (2 at 2.67, 2 at 2.76 and 1 at 2.82 Å) and 3 La (1 at 2.76 and 2 at 3.07 Å)", "Zn": "3 Ni (2 at 2.65 and 1 at 2.66 Å), 4 Mg (2 at 2.89, 1 at 3.10 and 1 at 3.32 Å) and 5 La (1 at 3.22, 2 at 3.33 and 2 at 3.34 Å)"}, "lowest_mixture_of_other_formulas": [{"formula": "LaMg2Ni", "space_group": "Cmcm", "share_of_atoms": 0.75, "formation_energy_eV_per_atom": -0.208, "structure_is_from": "the Materials Project"}, {"formula": "LaNiZn2", "space_group": "Cmcm", "share_of_atoms": 0.25, "formation_energy_eV_per_atom": -0.406, "structure_is_by_analogy": true}], "energy_above_that_mixture_meV_per_atom": 6}, "structure": {"cell": {"a": 9.958, "b": 4.24, "c": 8.023, "beta": 89.98}, "sites": [["La", "2a", 0, 0, 0], ["La", "2a", 0.109, 0, 0.477], ["Mg", "2a", 0.3894, 0, 0.2886], ["Mg", "2a", 0.3958, 0, 0.6847], ["Mg", "2a", 0.7094, 0, 0.796], ["Ni", "2a", 0.2653, 0, 0.9965], ["Ni", "2a", 0.8314, 0, 0.4787], ["Zn", "2a", 0.7118, 0, 0.1822]], "relaxed_in": "r²SCAN", "before_relaxation": {"source": "a calculated one from the Open Quantum Materials Database", "space_group": "Cm", "cell": {"a": 10.033, "b": 4.178, "c": 8.161, "beta": 90.07}, "sites": [["La", "2a", 0, 0, 0], ["La", "2a", 0.1171, 0, 0.4793], ["Mg", "2a", 0.3971, 0, 0.291], ["Mg", "2a", 0.4036, 0, 0.6857], ["Mg", "2a", 0.7117, 0, 0.7967], ["Ni", "2a", 0.277, 0, 0.9955], ["Ni", "2a", 0.8324, 0, 0.4825], ["Zn", "2a", 0.7118, 0, 0.1842]]}}, "notes_on_the_results": {"notes": ["The formation energy is relative to double hcp La, hcp Mg, ferromagnetic fcc Ni and hcp Zn.", "The relaxed crystal is itself among the listed phases, one from OQMD.", "No lower state came from starting with parallel or opposed spins."]}, "run_times": {"relaxation_and_ground_state": ["The learned potential PET-OMat, first guess at the structure, which DFT may not use (8 atoms): 7 s on 4 vCPUs (AMD EPYC).", "r²SCAN single point, 4 runs (8 atoms): from 18 s (243 k-points, light settings) to 33 s (72 k-points, spin-polarised) on 4 vCPUs (AMD EPYC), summing to 99 s.", "r²SCAN single point, 9 runs: from 15 s (8 atoms, 540 k-points) to 32 s (16 atoms, 120 k-points, spin-polarised, light settings) on 16 vCPUs (AMD EPYC), summing to 3.1 min.", "r²SCAN relaxation (8 atoms, 240 k-points, 7 steps): 29 s on 16 vCPUs (AMD EPYC).", "r²SCAN single point with band energies (8 atoms, 288 k-points, bands at 347 k-points): 22 s on 16 vCPUs (AMD EPYC).", "Together these used 70 vCPU-minutes."]}}